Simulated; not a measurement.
{"property": "core-level binding energies and their shifts (XPS)", "surface": "Mo(110), with half a layer of O in threefold hollows (2×1)", "species": "W(CO)6 (hexacarbonyltungsten), adsorbed whole. 1 of its C is bonded to 3 Mo of the surface; 2 of its O are each bonded to 2 Mo of the surface.", "structure_from": "r²SCAN+rVV10 in our DFT code relaxed it, after a search with a learned potential. It's the lowest structure found in which the adsorbate stays whole, but the search also met a lower product of a reaction. In that functional it lies at -0.92 eV from the clean slab and the free adsorbate.", "series": ["Core levels after adsorption of compounds of W on Mo(110), with half a layer of O in threefold hollows (2×1), changing the ligands", "Core levels after adsorption of W(CO)6 on metals with adsorbed O, changing the metal, with its usual cover of O", "Core levels after adsorption of W(CO)6 on the metals, nitrides and oxides that meet in selective deposition, changing the surface"], "slab": "The slab was cut from the bulk crystal, with 4 atomic layers. The lowest 2 are held at the bulk's places. Here its cell has 64 Mo, 14 O, W and 6 C in all, on 1.12 nm², which makes 0.89 of the added species per nm². The pattern of O is borrowed from W(110).", "definition": "A binding energy is the energy that takes one electron out of that atom's core shell, with the other electrons relaxed and the nuclei held, as in the main line of an X-ray photoelectron spectrum (XPS). It counts from the Fermi level. For a shift from a gas, the clean face's work function is added. A shift is this line less the other, so that a positive one is a higher binding energy. Its initial-state part is the change in the depth of the shell's Kohn–Sham level without a hole, and its final-state part is the rest, which is negative where the hole is better screened. Satellites, multiplets and vibrations are left out.", "method": "Plane-wave PAW DFT in VASP 6.6.1, in r²SCAN, RPBE and PBEsol, all on that one structure, with a cutoff of 450 eV, real-space projectors, Gaussian smearing of 0.15 eV, a Γ-centred 3×3 mesh, and the Coulomb kernel cut off across the vacuum. The PAW files are Mo_sv, O, W_sv_GW and C. Each energy is the difference of two self-consistent total energies, with and without the hole (ΔSCF). The hole is spherical and has no spin, and the rest of the core is frozen. The runs have no spin. The electron goes to the Fermi level. Our own classical correction, for a charge and its mirror image with the calculated dipole, takes out the repulsion of the hole's periodic images. Charges are Bader's, from critic2, and count the hole's own. They're only a rough guide to a shift, since a hole makes its atom's basin swell, and the border between two atoms of one element moves easily. So a species' gain of Bader electrons overstates what the hole draws from the slab, most of all where its atom is bonded to the surface. A bond here is a distance within about 0.4 Å of the sum of two covalent radii.", "scale": "The calculation gives only differences, so each functional is made to match one measured line of each element, which no shift depends on: W 4f7/2 at 31.4 eV from the Fermi level in tungsten (as given by the X-Ray Data Booklet); O 1s at 539.9 eV in H2O gas (as given by Ozaki et al., 2016); C 1s at 290.84 eV in CH4 gas (as given by Wang and Chong, 2025); Mo 3d5/2 at 227.9 eV from the Fermi level in molybdenum (as given by the X-Ray Data Booklet).", "known_errors": "Our lab check was on faces of metals, clean and with atoms or small molecules. r²SCAN missed 19 measured shifts of the substrate's own top atoms by 0.07 eV on average, or 20% of their mean size (RPBE by 0.06 eV and PBEsol by 0.06 eV), and by 0.1 at most, and had the right sign in 15 of the 15 of 0.2 eV or more. It missed 34 binding energies by 0.20 eV on average, or 0.05% (RPBE by 0.26 eV and PBEsol by 0.27 eV), and by 0.7 at most. In a change of those from one species or surface to another it missed by 0.29 eV, or 23% of the changes' mean size. That met our own marks. It had no case like this one, with such a species on this sort of substrate, so these values' errors may be larger. A transition metal's own line in a compound is less sure: r²SCAN missed 6 measured shifts of Ti, Cr, Fe and Co between gases by 0.45 eV on average, or 18% (HSE06 by 0.30 eV). The scale of W is set in a metallic crystal, and carries over to other materials less well. On such scales r²SCAN's binding energies of gases were off from measurements by -0.1 to +0.1 eV for Sn, -1.2 to -0.3 eV for Ti, -1.1 to -0.3 eV for Cr, +0.3 to +0.4 eV for Fe and +0.2 to +0.9 eV for Co (at most 0.3%), and no other element was tested. A distance between such a line and another element's has that error too, and shifts between like compounds should be surer. On the molecules by which we chose the PAW files, r²SCAN's shifts differed on average from those of all-electron PySCF, whose whole core relaxes, by 0.07 eV for W (1%; 4 molecules; 0.03 eV in the final-state part alone), 0.03 eV for O (2%; 8 molecules; 0.05 eV in the final-state part alone), 0.05 eV for C (1%; 10 molecules; 0.03 eV in the final-state part alone) and 0.17 eV for Mo (3%; 4 molecules; 0.04 eV in the final-state part alone). In tests on Al, Cu or Ru, a line moved by 0.02 eV on average and 0.07 at most with the holes twice as far apart, at the same coverage (6 holes, in PBEsol); by 0.01 eV on average and 0.02 at most with a finer k-mesh (6 holes, in PBEsol); by 0.04 eV on average and 0.14 at most with a cutoff of 600 eV and exact projectors (6 holes, in r²SCAN). At the top of a tall species the holes' distance moved one by 0.11 eV. No thicker slab of a metal was tested. No shift of a surface species from a free molecule was checked against measurements, and such a one also has the error of the face's vacuum level. The lines are for this coverage, and include the field of the species in the other cells. In three PBEsol tests outside metals, a quarter of the coverage moved a line by 0.14 to 0.37 eV, or 14 to 27% of the species' change to the vacuum level. A line also depends on its structure: bonds 0.02 Å shorter moved one molecule's Hf 4f by 0.22 eV.", "not_calculated": "The lines of 1 further sort of atom in or beside the species.", "substrate": {"about": "Its own lines are of a hole in a supercell of 64 atoms of the bulk crystal, at the slab's calculated lattice. The scales' crystals have lattices of their own, so even a pure metal's line can differ a little from the one that sets its scale.", "binding_energy_eV": {"Mo 3d5/2": {"r²SCAN": 227.9, "RPBE": 227.9, "PBEsol": 227.9}}, "clean_face's_work_function_eV": {"r²SCAN": 5.09, "RPBE": 4.9, "PBEsol": 5.16}, "work_function_with_the_species_in_r²SCAN_eV": 5.19}, "lines": [{"line": "W 4f7/2", "atom": "W1", "which_is": "W in W(CO)6, bonded to 6 C", "atoms_like_it_with_itself": 1, "bond_lengths_ang": {"C": [1.97, 2.01, 2.06, 2.07, 2.09, 2.24]}, "height_over_the_clean_face's_outermost_heavy_atom_ang": 2.3, "binding_energy_eV": {"r²SCAN": 31.18, "RPBE": 31.2, "PBEsol": 31.16}, "in_r²SCAN": {"bader_charge_without_and_with_the_hole_e": [1.58, 1.29], "species'_gain_of_bader_electrons_with_the_hole": 0.73, "correction_for_the_hole's_images_already_included_eV": -0.04}}, {"line": "O 1s", "atom": "O2", "which_is": "O in W(CO)6, bonded to C, and to 2 Mo of the surface", "atoms_like_it_with_itself": 1, "bond_lengths_ang": {"C": [1.3], "surface Mo": [2.17, 2.21]}, "height_over_the_clean_face's_outermost_heavy_atom_ang": 0.7, "binding_energy_eV": {"r²SCAN": 531.59, "RPBE": 531.61, "PBEsol": 531.8}, "in_r²SCAN": {"bader_charge_without_and_with_the_hole_e": [-1.17, -0.78], "species'_gain_of_bader_electrons_with_the_hole": 0.86, "correction_for_the_hole's_images_already_included_eV": 0.0}}, {"line": "O 1s", "atom": "O3", "which_is": "O in W(CO)6, bonded to C, and to 2 Mo of the surface", "atoms_like_it_with_itself": 1, "bond_lengths_ang": {"C": [1.19], "surface Mo": [2.36, 2.58]}, "height_over_the_clean_face's_outermost_heavy_atom_ang": 1.0, "binding_energy_eV": {"r²SCAN": 532.63, "RPBE": 532.56, "PBEsol": 532.71}, "in_r²SCAN": {"bader_charge_without_and_with_the_hole_e": [-1.24, -0.8], "species'_gain_of_bader_electrons_with_the_hole": 0.7, "correction_for_the_hole's_images_already_included_eV": -0.01}}, {"line": "C 1s", "atom": "C4", "which_is": "C in W(CO)6, bonded to O and W, and to 3 Mo of the surface", "atoms_like_it_with_itself": 1, "bond_lengths_ang": {"O": [1.3], "W": [2.24], "surface Mo": [2.04, 2.47, 2.48]}, "height_over_the_clean_face's_outermost_heavy_atom_ang": 0.6, "binding_energy_eV": {"r²SCAN": 284.43, "RPBE": 284.47, "PBEsol": 284.71}, "in_r²SCAN": {"bader_charge_without_and_with_the_hole_e": [0.05, -0.56], "species'_gain_of_bader_electrons_with_the_hole": 1.11, "correction_for_the_hole's_images_already_included_eV": 0.0}}, {"line": "O 1s", "atom": "O5", "which_is": "O in W(CO)6, bonded to C", "atoms_like_it_with_itself": 3, "bond_lengths_ang": {"C": [1.15]}, "height_over_the_clean_face's_outermost_heavy_atom_ang": 5.1, "doubt": "The hole draws much of an electron from the slab, although it lies over 4 Å above the surface. That state may be weak in a spectrum, whose main line would then lie higher.", "binding_energy_eV": {"r²SCAN": 532.39, "RPBE": 532.34, "PBEsol": 532.43}, "in_r²SCAN": {"bader_charge_without_and_with_the_hole_e": [-1.13, -0.72], "species'_gain_of_bader_electrons_with_the_hole": 0.8, "range_of_the_like_atoms'_initial-state_shifts_from_this_one_eV": [-0.02, 0.04], "correction_for_the_hole's_images_already_included_eV": -0.07}}, {"line": "O 1s", "atom": "O6", "which_is": "O in W(CO)6, bonded to C", "atoms_like_it_with_itself": 1, "bond_lengths_ang": {"C": [1.14]}, "height_over_the_clean_face's_outermost_heavy_atom_ang": 3.8, "binding_energy_eV": {"r²SCAN": 533.05, "RPBE": 532.95, "PBEsol": 533.02}, "in_r²SCAN": {"bader_charge_without_and_with_the_hole_e": [-1.11, -0.72], "species'_gain_of_bader_electrons_with_the_hole": 0.83, "correction_for_the_hole's_images_already_included_eV": -0.03}}, {"line": "C 1s", "atom": "C7", "which_is": "C in W(CO)6, bonded to O and W", "atoms_like_it_with_itself": 5, "bond_lengths_ang": {"O": [1.15], "W": [2.01]}, "height_over_the_clean_face's_outermost_heavy_atom_ang": 4.1, "doubt": "The hole draws much of an electron from the slab, although it lies over 4 Å above the surface. That state may be weak in a spectrum, whose main line would then lie higher.", "binding_energy_eV": {"r²SCAN": 285.84, "RPBE": 285.67, "PBEsol": 285.88}, "in_r²SCAN": {"bader_charge_without_and_with_the_hole_e": [0.86, 0.2], "species'_gain_of_bader_electrons_with_the_hole": 0.85, "range_of_the_like_atoms'_initial-state_shifts_from_this_one_eV": [-0.05, 0.36], "correction_for_the_hole's_images_already_included_eV": -0.02}}, {"line": "Mo 3d5/2", "atom": "Mo8", "which_is": "surface Mo bonded to 2 O and 10 Mo, and to O and C of the species", "atoms_like_it_with_itself": 1, "bond_lengths_ang": {"O": [2.05, 2.08], "Mo": "2.63 to 3.22", "species O": [2.21], "species C": [2.48]}, "height_over_the_clean_face's_outermost_heavy_atom_ang": -1.0, "binding_energy_eV": {"r²SCAN": 228.38, "RPBE": 228.34, "PBEsol": 228.34}, "shifts": [{"from": "the substrate's own line", "eV": {"r²SCAN": 0.49, "RPBE": 0.45, "PBEsol": 0.45}, "initial-state_part_in_r²SCAN_eV": 0.56, "final-state_part_in_r²SCAN_eV": -0.07}], "in_r²SCAN": {"bader_charge_without_and_with_the_hole_e": [0.83, 0.37], "correction_for_the_hole's_images_already_included_eV": 0.0}}, {"line": "Mo 3d5/2", "atom": "Mo9", "which_is": "surface Mo bonded to O and 10 Mo, and to O and C of the species", "atoms_like_it_with_itself": 1, "bond_lengths_ang": {"O": [2.07], "Mo": "2.60 to 3.17", "species O": [2.17], "species C": [2.47]}, "height_over_the_clean_face's_outermost_heavy_atom_ang": -1.1, "binding_energy_eV": {"r²SCAN": 228.29, "RPBE": 228.24, "PBEsol": 228.23}, "shifts": [{"from": "the substrate's own line", "eV": {"r²SCAN": 0.39, "RPBE": 0.34, "PBEsol": 0.34}, "initial-state_part_in_r²SCAN_eV": 0.53, "final-state_part_in_r²SCAN_eV": -0.14}], "in_r²SCAN": {"bader_charge_without_and_with_the_hole_e": [0.66, 0.21], "correction_for_the_hole's_images_already_included_eV": 0.0}}, {"line": "Mo 3d5/2", "atom": "Mo10", "which_is": "surface Mo bonded to 2 O and 10 Mo, and to O of the species", "atoms_like_it_with_itself": 1, "bond_lengths_ang": {"O": [2.04, 2.06], "Mo": "2.61 to 3.20", "species O": [2.58]}, "height_over_the_clean_face's_outermost_heavy_atom_ang": -1.1, "binding_energy_eV": {"r²SCAN": 228.3, "RPBE": 228.25, "PBEsol": 228.24}, "shifts": [{"from": "the substrate's own line", "eV": {"r²SCAN": 0.4, "RPBE": 0.35, "PBEsol": 0.35}, "initial-state_part_in_r²SCAN_eV": 0.46, "final-state_part_in_r²SCAN_eV": -0.06}], "in_r²SCAN": {"bader_charge_without_and_with_the_hole_e": [0.68, 0.22], "correction_for_the_hole's_images_already_included_eV": 0.0}}, {"line": "Mo 3d5/2", "atom": "Mo11", "which_is": "surface Mo bonded to O and 10 Mo, and to C of the species", "atoms_like_it_with_itself": 1, "bond_lengths_ang": {"O": [2.11], "Mo": "2.64 to 3.31", "species C": [2.04]}, "height_over_the_clean_face's_outermost_heavy_atom_ang": -1.0, "binding_energy_eV": {"r²SCAN": 227.98, "RPBE": 227.96, "PBEsol": 227.96}, "shifts": [{"from": "the substrate's own line", "eV": {"r²SCAN": 0.09, "RPBE": 0.06, "PBEsol": 0.06}, "initial-state_part_in_r²SCAN_eV": 0.17, "final-state_part_in_r²SCAN_eV": -0.08}], "in_r²SCAN": {"bader_charge_without_and_with_the_hole_e": [0.64, 0.17], "correction_for_the_hole's_images_already_included_eV": 0.0}}], "agreement_of_the_functionals": {"shifts_whose_sign_they_agree_on": 3, "shifts_whose_sign_they_disagree_on": 0, "other_shifts_within_0.1_eV_of_zero_in_one_or_more": 1, "their_mean_span": "0.04 eV, or 13% of the shifts' mean size"}, "clean_face's_top_atoms'_binding_energies_in_r²SCAN_eV": ["O bonded to 3 Mo, 0.0 Å deep: 530.12", "Mo bonded to 2 O and 10 Mo, 1.1 Å deep: 228.29", "Mo bonded to O and 10 Mo, 1.2 Å deep: 228.05", "Mo bonded to 14 Mo, 3.4 Å deep: 228.01"], "structure": {"about": "In Å, with z along the outward normal. The atoms with lines are numbered, and the rest of the species and the slab's nearest atoms follow.", "cell_ang": [[10.891, 0.0, 0.0], [-3.63, 10.268, 0.0], [0.0, 0.0, 23.0]], "atoms": ["W1 0.00 0.00 0.00", "O2 0.47 -2.69 -1.56", "O3 -1.21 2.61 -1.30", "C4 0.45 -1.40 -1.69", "O5 -0.67 1.20 2.84", "O6 1.16 -2.57 1.59", "C7 -0.41 0.77 1.81", "Mo8 -0.88 -2.74 -3.30", "Mo9 1.74 -2.74 -3.32", "Mo10 -2.74 2.38 -3.37", "Mo11 0.73 -0.10 -3.24", "C 0.74 -1.67 1.02", "C 1.88 0.83 0.24", "O 2.87 1.31 0.55", "C -1.91 -0.76 0.17", "O -2.96 -1.10 0.46", "C -0.71 1.61 -0.87", "O -4.17 3.31 -2.26", "O -2.40 -1.85 -2.26", "O -3.29 0.74 -2.26", "O 3.22 -1.82 -2.19", "O -1.46 -4.45 -2.27", "O 2.35 0.80 -2.25", "Mo -0.13 2.48 -3.40", "Mo 2.61 -5.19 -3.44", "Mo -1.90 -0.20 -3.41", "Mo -3.65 4.92 -3.39", "Mo -3.66 1.13 -5.59", "Mo -0.02 -1.44 -5.58", "Mo 0.86 -3.99 -5.62", "Mo 2.68 -1.42 -5.55", "Mo -1.85 3.70 -5.64", "Mo -1.84 -4.01 -5.60", "Mo 4.55 -2.76 -3.38", "O 1.35 3.33 -2.26", "Mo -5.57 2.49 -3.46", "Mo 1.79 1.16 -5.59", "Mo -3.75 -2.65 -3.47", "Mo 3.63 -0.22 -3.40", "O 4.04 -4.40 -2.25", "Mo -0.93 1.13 -5.61"]}, "run_times": ["the ground state of a slab in VASP, in PBEsol and then RPBE and then r²SCAN (85 atoms): 3,326 s on 16 vCPUs (AMD EPYC).", "a core hole of a slab in VASP, in PBEsol and then RPBE and then r²SCAN, 11 runs (85 atoms): 2,993 to 10,234 s each on 16 vCPUs (AMD EPYC, Intel Xeon)."]}